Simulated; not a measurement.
{"formula": "Cr3TeO8", "space_group": "P6_3mc", "property": "magnetocrystalline anisotropy and orbital moments", "method": {"name": "r²SCAN with spin–orbit coupling, in the projected form, by second variation, without the spins' canting", "program": "dft", "known_error": "On insulators with first-row d³ or high-spin d⁵ ions in our tests, it missed the measured anisotropy by up to 0.35 meV per magnetic atom. On eight of those in the DFT code, second variation missed by up to 0.13 meV, which was half of that crystal's measured value, and gave the wrong sign for one with a tiny anisotropy. r²SCAN has no unique form for spins that can tilt. On 60 random magnets with small cells, in the DFT code but with older PAW data and coarser k-meshes, the spin–orbit part in its multicollinear form, which we trust less, differed from the projected form's by a median of 21%, and had the other sign for 6."}, "notes": ["These values belong to the calculated collinear order, which may well not be the real one, and another order would have others.", "The anisotropy is for 0 K, and includes the dipolar energy. We haven't tested the orbital moments against measurements.", "An element's sites are numbered as they come in the structure.", "The remaining notes are on the crystal's structure and ground state.", "In our tests on oxides, the gap in r²SCAN with a U missed measured ones by 0.5 eV on average, and was about as often too wide as too narrow.", "r²SCAN+U can choose the wrong magnetic order, or give one to a crystal that really has none."], "caution": "Some of these results are doubtful; see the notes after them.", "values": {"anisotropy_constant_MJ_per_m3": -0.28, "anisotropy_energy_meV_per_magnetic_atom": -0.08, "easy_plane_at_right_angles_to": "c", "direction_is_clear_of_the_known_error": false, "field_that_turns_it_out_of_the_plane_T": 1.0, "spin_magnetisation_T": 0.69, "orbital_moments_μB": {"spins along c": {"Cr": -0.024, "O1": -0.002}, "spins along a": {"Cr": -0.028, "O1": 0.004}}}, "structure": {"cell": {"a": 5.877, "c": 9.05}, "sites": [["Cr", "6c", 0.1706, 0.8294, 0], ["Te", "2b", "1/3", "2/3", 0.2774], ["O", "2a", 0, 0, 0.0806], ["O", "2b", "1/3", "2/3", 0.8953], ["O", "6c", 0.172, 0.828, 0.3845], ["O", "6c", 0.4783, 0.5217, 0.1311]], "relaxed_in": "r²SCAN+U (U = 1 eV on Cr)", "starting_structure": "a calculated one from the Alexandria database"}, "ground_state": {"method": "r²SCAN+U", "program": "dft", "energy_above_hull_meV_per_atom": 111, "magnetic_order": "ferromagnetic", "kind_of_order_is_decided_in_this_method": false}, "notes_on_the_results": {"notes": ["Spin–orbit coupling is added to the collinear state by second variation. In r²SCAN the spin moments within atomic spheres are Cr 2.17, O1 −0.17, O3 0.03 μB. This calculation leaves out the U, so its moments and gap differ from the ground state's. Without spin–orbit coupling, and on a rough k-mesh, the gap is about 0.4 eV.", "The spins come out lying in the plane at right angles to c. Along c they cost 0.080 meV per magnetic atom more, so K = −0.284 MJ/m³, to within about 0.007 from the k-points and their smearing. In our tests on insulators semilocal functionals have missed by as much as this K, so which direction is easiest is in some doubt.", "In meV per magnetic atom, the energy along a less that along c is made of −0.046 from spin–orbit coupling in second variation and −0.034 from the dipolar fields between the atoms (without a sample's shape). Half the change in each element's spin–orbit energy is Cr −0.034, Te −0.007, O −0.006. That splits what two elements cause together equally between them, and would add up to the first part if second order were exact.", "Orbital moments are means over a site's atoms, projected on orthogonalised (Löwdin) atomic orbitals, in second variation, and positive where parallel to the atom's spin.", "As a magnet it has no easy axis, and so no magnetic hardness.", "The dipolar part is summed over the spin density of the run without spin–orbit coupling. It leaves out each atom's field on itself, taking an atom to be all the points that lie nearest to it. With touching spheres as the atoms, it would be −0.029 meV per magnetic atom, in place of −0.034.", "In its projected form, r²SCAN sees the spin density only along the direction that is being tested, so a tilt of the spins away from that direction has no exchange field. Symmetry lets the spins cant when they lie along some of these directions. The projected form leaves out the energy of that canting, which can exceed the whole anisotropy, and reverse its sign. Second variation in the multicollinear form, which includes canting but can also give an ion a false anisotropy, above all one of spin ½, would make the whole energy along a less that along c −0.073 meV per magnetic atom, in place of −0.080.", "The finest k-mesh has 600 points, with a smearing of 0.05 eV. The directions are compared by their free energies at that smearing. The PAW data and the cutoff, of 594 eV, are the defaults of the DFT code.", "The remaining notes are on the crystal's structure and ground state.", "The magnetic order is undecided, since the lowest states are too close to rank with confidence."]}, "run_times": {"this_property": ["r²SCAN single point (24 atoms, 75 k-points, spin-polarised): 38 s on 4 vCPUs (Intel Xeon).", "NumPy and SciPy, dipolar sum over the spin density: 19 s on 4 vCPUs (Intel Xeon).", "r²SCAN single point with force-theorem magnetic anisotropy, continued from the converged state, 2 runs (24 atoms, 75 k-points, 600-point k-mesh for the non-self-consistent bands, spin-polarised): 4.2 to 6.2 min each on 4 vCPUs (Intel Xeon).", "Together these used 45 vCPU-minutes."]}}